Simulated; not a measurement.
{"formula": "Pt", "space_group": "Fm-3m", "property": "the bulk modulus, at the volume where the RPA's energy is least", "method": {"name": "the RPA on the bulk modulus, starting from the crystal as relaxed in r²SCAN", "program": "VASP 6.6.1; our DFT code", "by_quantity": ["bulk modulus: RPA"], "in_general": "Exact exchange plus correlation in the random-phase approximation (RPA), on r²SCAN's orbitals, at five volumes, without vibrations. The ground state's own method gives the curve's shape. Against measurements listed by Goldzak et al. (2022) and Levämäki et al. (2014), it missed on average by 2% for seven simple insulators, 4% for ten nonmagnetic transition metals and 7% for five soft metals. r²SCAN missed by 3, 8 and 6%. VASP gives the exchange and correlation energies, or our DFT code for a soft metal, and in a check the other repeats them. Our own scripts choose the cells, combine and extrapolate the runs, and fit the curve.", "caveats": ["The error is judged from the energies' scatter and their changes with the settings, and from the error of the volume, on which a modulus depends steeply. It leaves out the RPA's own error."]}, "notes": ["VASP calculated the energy by the RPA, with exact exchange, on r²SCAN's orbitals, at 12.52, 13.84, 15.29, 16.90 and 18.68 Å³ per atom.", "The error is judged from the energies' scatter and their changes with the settings, and from the error of the volume, on which a modulus depends steeply. It leaves out the RPA's own error. The calculations went as far as 512 k-points."], "values": {"bulk_modulus_by_the_RPA_in_GPa": 265}, "structure": {"cell": {"a": 3.94}, "sites": [["Pt", "4a", 0, 0, 0]], "relaxed_in": "r²SCAN", "starting_structure": "a measured one from the Crystallography Open Database"}, "notes_on_the_results": {"notes": ["Bulk modulus by the RPA: 265 ± 16 GPa, at zero pressure and without vibrations. That is at 15.35 Å³ per atom, where its energy is least.", "From the same cells r²SCAN gives 272 GPa, at its own 15.29 Å³ per atom. The two methods' own moduli differ by no more than the error, so this doesn't settle which is the larger.", "At those volumes the RPA's energy lies 662, 150, 0, 96 and 386 meV per atom above the lowest of them, and r²SCAN's figures are 650, 145, 0, 116 and 413.", "r²SCAN's curve is scaled and tilted to fit the RPA's energies, which scatter about it by 4.8 meV per atom. The symmetry is kept, so nothing here tests whether the crystal is stable."], "on_the_method": {"uncertainty_of_the_calculation": {"bulk modulus": "16 GPa"}}}, "run_times": {"this_calculation": ["Our DFT code, r²SCAN relaxation in a fixed cell, 5 runs (1 atom, 24×24×24 k-mesh, 1 step): 3 to 5 s each on 4 vCPUs, summing to 22 s."]}}